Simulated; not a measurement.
{"formula": "Ga2Se3", "space_group": "Cc", "property": "point defect", "of": {"defect": "As on Se's site", "site": ["Se", "4a", 0.1617, 0.0782, 0.3849]}, "method": {"name": "r²SCAN supercell at one k-point, searched from several starting structures in PBEsol, corrected for its size, and set against HSE06's band edges", "program": "VASP 6.6.1, with our DFT code for the band edges and the permittivity, and pydefect 0.10.1 for the correction", "known_error": "Twenty-four acceptors' levels were 0.26 eV from measured ones on average, and mostly too deep, and localised holes were up to 0.8 eV too deep; formation energies were 0.5 eV off for Schottky and Frenkel pairs, nearly all in halides, and a like calculation of neutral oxygen vacancies was 0.8 eV off."}, "notes": ["Charges from +1 to −1 were calculated, in a supercell of 50 atoms whose images lie 10.9 Å apart. There, at one mean-value k-point, away from Γ, VASP relaxed nine defect structures with PBEsol, and then, with r²SCAN, the best at each charge that the defect held. A relaxation stops, often at its first step in the second functional, once it is predicted to gain under 4 meV more in the first or 8 meV in the second, and that gain is counted. One that runs out of steps may have up to 50 meV left. The size correction (after Kumagai and Oba) uses a static permittivity of 9.5 to 12.0 by axis. Of three sites it is on the one that is lowest at a charge of −1, by 0.01 and 0.65 eV in PBEsol. Its other charges were started only there, and on another site its levels may differ.", "The remaining notes are on the crystal's structure and ground state.", "The gap in r²SCAN is typically 20 to 30% too narrow, by our tests."], "caution": "Some of these results are doubtful; see the notes after them.", "structure": {"cell": {"a": 6.727, "b": 11.829, "c": 6.696, "beta": 108.6}, "sites": [["Ga", "4a", 0, 0.085, 0], ["Ga", "4a", 0.032, 0.2514, 0.5036], ["Se", "4a", 0.1342, 0.4146, 0.3631], ["Se", "4a", 0.145, 0.2565, 0.8898], ["Se", "4a", 0.1617, 0.0782, 0.3849]], "relaxed_in": "r²SCAN", "starting_structure": "a measured one from the Crystallography Open Database"}, "values": {"host_band_gap_eV": 2.11, "stable_charges": [0, -1], "further_charges_may_be_stable": true, "transition_levels": [{"charges": "0/-1", "above_valence_band_eV": 0.61, "below_conduction_band_eV": 1.5}], "formation_energy_with_fermi_level_at_valence_band_top_eV": {"+1": 1.72, "0": 0.99, "-1": 1.61}, "formation_energy_with_fermi_level_in_mid_gap_eV": 0.55, "growth_for_these_energies": {"favours_the_defect": "most", "chemical_potentials_from_elements_at_0_K_eV": {"As": 0.0, "Se": -0.57}, "in_equilibrium_with": ["elemental As", "solid GaAs from the Materials Project"]}, "unpaired_electrons": {"0": 1, "-1": 0}, "capture_of_a_carrier": {"charge_before": 0, "captures": "electron", "zero_phonon_line_eV": 1.49, "relaxation_energy_eV": 0.51, "mean_phonon_energy_meV": 18, "huang_rhys_factor": 27.9, "classical_barrier_to_nonradiative_capture_eV": 0.48, "emission_peak_if_radiative_eV": 0.99, "emission_width_at_300_K_eV": 0.39}}, "ground_state": {"method": "r²SCAN", "program": "our DFT code", "energy_above_hull_meV_per_atom": 0, "magnetic_order": "none"}, "notes_on_the_results": {"notes": ["Aligned by the mean electrostatic potential, HSE06's valence-band top lies 0.29 eV below r²SCAN's, and its conduction-band bottom 0.22 eV above r²SCAN's, whose gap is 1.60 eV with the supercell's settings. Unless it is said below, a deep level stays put while those edges move, so its depth changes by that edge's shift.", "At the level (0/−1) the hole is localised on a single As (one with 3 Ga neighbours), though it is at the point of spreading. Its energy is taken from the orbital that it empties, in the distorted cell with that orbital filled, since r²SCAN would spread it out, and moves with the valence-band top from r²SCAN to HSE06. It isn't known whether the defect can turn positive, since no starting structure put a second hole into the first one's distortion.", "At a charge of −1, it has 3 Ga at 2.41 Å, where Se had 3 Ga at 2.46 Å. At a charge of 0 the defect has the localised hole. 46% of its orbital is on one As, with 15% on one Se nearby. The As's 3 bonds to Ga, of 2.41 Å, lengthen by 0.01 Å. The As moves 0.34 Å relative to those neighbours.", "At a charge of 0 the defect can capture an electron from the conduction-band bottom, which frees 1.49 eV. The atoms then move, by 4.4 amu^½ Å in mass-weighted distance, and give 0.51 eV to phonons, so the emission peaks at 0.99 eV. Of that relaxation, 0.08 eV is the correction for the cell's size, mostly for the ions' polarisation beyond it. The motion and its forces are only those within the cell. By the forces that set off that motion, the phonons' mean energy is 18 meV, and so the Huang–Rhys factor is 28. That makes the band 0.23 eV wide at half its height in the cold, and 0.39 eV at 300 K. The two states' parabolas cross 0.48 eV up, which is the classical barrier to capture without light. Any error in HSE06's gap passes into these energies. Stiff modes rule the phonons' mean energy, so the Huang–Rhys factor is a lower bound. In our tests in GaN, this method's emission peaks were 0.15 to 0.9 eV too low.", "With the Fermi level less than 0.50 eV below the conduction-band bottom its energy is below zero, so it would form until it had pushed the Fermi level back.", "At a charge of +1, where it isn't stable, the last carriers may be the band's own, which only so small a cell holds near the defect. Only the nearest neighbours are listed, so longer bonds may be left out.", "The remaining notes are on the crystal's structure and ground state.", "Only estimates put some other structures of this formula higher, so one may still be lower. They rest partly on a stored DFT result in VASP's r²SCAN, shifted by a fit to the scale of our DFT code's r²SCAN, and partly on a structure that a learned potential relaxed, and DFT didn't."]}, "run_times": {"this_property": ["Our DFT code, r²SCAN single point (10 atoms, 36 k-points): 5 s on 4 vCPUs (AMD EPYC 9R05).", "Our DFT code, HSE06 single point with band energies (10 atoms, 36 k-points, bands at 1 k-point): 69 s on 16 vCPUs (AMD EPYC).", "Our DFT code, r²SCAN single point with band energies (10 atoms, 80 k-points, bands at 4 k-points): 47 s on 4 vCPUs (Intel Xeon).", "Our DFT code, r²SCAN DFPT Γ-point phonons, permittivity and Born charges with their ground state (10 atoms, 4×4×4 k-mesh, 6×6×6 k-mesh for the density and further k-points of its own for the field's response): 2.1 min on 16 vCPUs (AMD EPYC).", "pydefect, finite-size charge corrections, 14 runs: 2 to 4 s each on 4 vCPUs (AMD EPYC), summing to 39 s.", "Its runs, timed or not, include those on the perfect crystal, and any on an element, but not those behind its hull of competing phases."]}}